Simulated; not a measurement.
{"formula": "Ag2Se", "space_group": "P2_12_12_1", "property": "band gap", "method": {"name": "HSE06, without phonons or spin–orbit coupling", "program": "dft", "known_error": "In our tests HSE06 closed several narrow gaps, of up to 0.3 eV, and an optical one of 0.75 eV. A zero can also be false where the real crystal has a lower symmetry."}, "notes": ["The calculation keeps the crystal's symmetry, so it could miss a gap that needs orbitals or charges to order, or atoms to pair.", "The remaining notes are on the crystal's structure and ground state.", "r²SCAN puts Cu's and Ag's filled d levels too high, so such a compound's gap is typically 0.6 to 1.1 eV too narrow, and can close."], "values": {"band_gap_eV": 0.0}, "measured": ["Measured: band gap 0.2 eV (polycrystal).", "Measured: band gap 0.07 eV (approximate).", "Measured: band gap 0.15 eV (orthorhombic)."], "structure": {"cell": {"a": 4.443, "b": 7.071, "c": 7.683}, "sites": [["Ag", "4a", 0.0196, 0.2311, 0.3755], ["Ag", "4a", 0.1862, 0.6183, 0.5562], ["Se", "4a", 0.1209, 0.9931, 0.6619]], "relaxed_in": "r²SCAN", "starting_structure": "a measured one from the Crystallography Open Database"}, "ground_state": {"method": "r²SCAN", "program": "dft", "energy_above_hull_meV_per_atom": 0, "band_gap_eV": 0.0, "magnetic_order": "none"}, "notes_on_the_results": {"notes": ["The bands touch, cross or nearly do, so any gap is under 0.05 eV.", "The band edges aren't followed once the gap has closed, so how far the bands overlap or have crossed is unknown."]}, "run_times": {"this_property": ["HSE06 single point with band energies (12 atoms, 72 k-points, bands at 3 k-points): 2.2 min on 16 vCPUs (AMD EPYC).", "HSE06 single point (12 atoms, 72 k-points): 88 s on 16 vCPUs (AMD EPYC).", "Together these used 59 vCPU-minutes."]}}